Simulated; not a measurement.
{"formula": "AgZnGaAl2", "space_group": "P2_1/m", "property": "electric field gradients and quadrupole couplings", "method": {"name": "r²SCAN", "program": "dft", "known_error": "In our tests on 74 crystals, 83 quadrupole couplings of various elements lay typically 10% from the measured ones, and within 25% four times in five, though small ones can be far off."}, "notes": ["The gradients are for atoms at rest. Vzz is the tensor's principal value of largest size. A coupling is the size of eQVzz/h, for the isotope's tabulated quadrupole moment Q (Stone, IAEA, INDC(NDS)-0833, 2021). A site's number counts its element's sites in the structure's order."], "caution": "Some of these results are doubtful; see the notes after them.", "values": {"sites": {"Ag": {"Vzz_1e21_V_per_m2": -3.17, "asymmetry": 0.21}, "Zn": {"Vzz_1e21_V_per_m2": 2.65, "asymmetry": 0.46, "isotope": "67Zn", "quadrupole_coupling_size_MHz": 7.81, "highest_NQR_line_MHz": 2.26}, "Ga": {"Vzz_1e21_V_per_m2": -3.27, "asymmetry": 0.74, "isotope": "69Ga", "quadrupole_coupling_size_MHz": 13.5, "highest_NQR_line_MHz": 7.35}, "Al1": {"Vzz_1e21_V_per_m2": -1.13, "asymmetry": 0.62, "Vzz_axis": "at 22° to its shortest bond (to Zn)", "isotope": "27Al", "quadrupole_coupling_size_MHz": 4.02, "highest_NQR_line_MHz": 1.13}, "Al2": {"Vzz_1e21_V_per_m2": 1.78, "asymmetry": 0.9, "Vzz_axis": "at 82° to its shortest bond (to Ag)", "isotope": "27Al", "quadrupole_coupling_size_MHz": 6.3, "highest_NQR_line_MHz": 1.69}}}, "structure": {"cell": {"a": 6.577, "b": 2.918, "c": 9.026, "beta": 102.95}, "sites": [["Ag", "2e", 0.1647, 0.25, 0.4494], ["Zn", "2e", 0.7616, 0.25, 0.287], ["Ga", "2e", 0.6692, 0.25, 0.9912], ["Al", "2e", 0.0782, 0.25, 0.1443], ["Al", "2e", 0.5605, 0.25, 0.6616]], "relaxed_in": "r²SCAN", "starting_structure": "a calculated one from the Alexandria database"}, "ground_state": {"method": "r²SCAN", "program": "dft", "energy_above_hull_meV_per_atom": 93, "magnetic_order": "none"}, "notes_on_the_results": {"notes": ["By Löwdin's projections, Al1's p orbital along the axis of Vzz holds 0.83 electrons, and the two across it 0.65 each on average; Al2's p orbital along the axis of Vzz holds 0.66 electrons, and the two across it 0.89 each on average. These counts move charge from anions to cations, so they compare only between sites with like neighbours, and to about 0.03 electron. In our tests such counts followed large changes of a gradient, but not always those of about 10%.", "At Ag, Zn and Ga, a coarser mesh of k-points may change the gradient by up to a quarter, or by 0.04 × 10²¹ V/m² where it is small.", "Where the asymmetry is near 1, Vzz's sign and axis say little."]}, "run_times": {"this_property": ["r²SCAN single point with electric field gradients, 2 runs (10 atoms): 37 s (1,120 k-points) and 49 s (2,340 k-points) on 16 vCPUs (Intel Xeon).", "r²SCAN single point (10 atoms, 528 k-points): 21 s on 16 vCPUs (Intel Xeon).", "Together these used 29 vCPU-minutes."]}}